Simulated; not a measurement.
{"formula": "PbFeO(BO3)", "space_group": "Pnma", "property": "the elastic constants, and the bulk, shear and Young's moduli, in HSE06", "method": {"name": "small strains in HSE06, starting from the crystal as relaxed in HSE06", "program": "dft", "run_in": "HSE06", "as_run": ["The DFT code strained the relaxed crystal in HSE06. Its stresses aren't corrected for its coarse k-mesh, since we make no such correction for a magnetic insulator."], "by_quantity": ["bulk modulus: HSE06, Hill's mean"], "in_general": "The crystal is relaxed in HSE06, with D3 dispersion if its ground state is in HSE06+D3 or has layers, chains or molecules, and strained slightly along each independent direction, in its magnetic order. Each cell's atoms are relaxed on a coarse k-mesh, and r²SCAN's change of stress on a fine one corrects for that, except in magnetic, correlated or nearly gapless insulators. The moduli are Hill's means at 0 K. The DFT code relaxes the crystal and each strained cell's atoms, and gives the stresses. Our own scripts combine them and fit the constants."}, "notes": ["The DFT code strained the relaxed crystal in HSE06. Its stresses aren't corrected for its coarse k-mesh, since we make no such correction for a magnetic insulator."], "caution": "Some of these results are doubtful; see the notes after them.", "values": {"bulk_modulus_in_HSE06_in_GPa": 67, "shear_modulus_in_HSE06_in_GPa": 37, "Young's_modulus_in_HSE06_in_GPa": 94}, "structure": {"cell": {"a": 7.299, "b": 5.995, "c": 8.215}, "sites": [["Pb", "4c", 0.0849, 0.25, 0.3585], ["Fe", "4a", 0, 0, 0], ["B", "4c", 0.2777, 0.25, 0.7661], ["O", "4c", 0.1746, 0.25, 0.9059], ["O", "4c", 0.4039, 0.25, 0.38], ["O", "8d", 0.1685, 0.5516, 0.1957]], "relaxed_in": "HSE06", "starting_structure": "a measured one from the Crystallography Open Database"}, "notes_on_the_results": {"notes": ["Elastic constants in GPa (atoms relaxed under strains of about 1%, x along a and y in the plane of a and b): C₁₁ = 57.7, C₁₂ = 40.4, C₁₃ = 60.4, C₂₂ = 200, C₂₃ = 72.2, C₃₃ = 106, C₄₄ = 66.3, C₅₅ = 60.9, C₆₆ = 49.5.", "A polycrystal, by Hill's mean: bulk modulus 67.0 GPa, shear modulus 37.0 GPa, Young's modulus 93.7 GPa, Poisson's ratio 0.27. The crystal is so anisotropic that the mean is only a rough guide, since Reuss's and Voigt's bounds put the bulk modulus between 55.2 and 78.8 GPa and the shear modulus between 25.9 and 48.0 GPa."]}, "run_times": {"this_calculation": ["HSE06 relaxation in a fixed cell for the elastic constants, 7 runs (28 atoms, 16 k-points, spin-polarised): from 47 s (1 step) to 2.3 min (5 steps) on 16 vCPUs, summing to 12 min."]}}